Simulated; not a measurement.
{"formula": "RbTiI3", "space_group": "C2/m", "property": "magnetic ordering temperature, exchange couplings and magnons", "method": {"name": "r²SCAN+U+rVV10 (U = 1.4 eV on Ti) fit to collinear orders' energies, with a classical Monte Carlo", "program": "The DFT code and UppASD 6.0.2", "known_error": "On oxides and fluorides with a U it was mostly too low, and came within a quarter of the measured ordering temperature for 7 of 9 in our first test but only 1 of 11 in a second, where it gave 0.1 to 2 times the measured one, and it was far too high for a ferromagnetic iodide."}, "notes": ["These values belong to the calculated collinear order, which may well not be the real one, and another order would have others.", "The couplings are from the energies of collinear orders, with the relaxed crystal held. 11 runs were made, in cells of up to 40 atoms. The k-meshes have 8 to 18 points.", "The Curie–Weiss temperature is much rougher than an ordering temperature, and can have the wrong sign where couplings compete.", "A coupling's neighbours are the number of such pairs that an atom of its first site has, on average.", "With the same couplings, quantum spins S would have mean-field and Curie–Weiss temperatures (S + 1)/S times as large as these classical ones.", "With a U the couplings and magnons may still be too strong. Classical spins order too low, which can hide that in the temperature.", "An element's sites are numbered as they come in the structure.", "The values leave out spin–orbit coupling.", "The remaining notes are on the crystal's structure and ground state.", "In our tests on five chlorides and bromides, the gap in r²SCAN with a U was up to 1.5 eV too narrow.", "r²SCAN+U+rVV10 can choose the wrong magnetic order, or give one to a crystal that really has none.", "With a U, an order of the d orbitals can distort a crystal far more than it really does."], "caution": "Some of these results are doubtful; see the notes after them.", "structure": {"cell": {"a": 13.856, "b": 8.076, "c": 7.084, "beta": 99.97}, "sites": [["Rb", "4i", 0.3396, 0, 0.2645], ["Ti", "2a", 0, 0, 0], ["Ti", "2c", 0, 0, 0.5], ["I", "4i", 0.1705, 0, 0.8106], ["I", "8j", 0.086, 0.2498, 0.2818]], "relaxed_in": "r²SCAN+U+rVV10 (U = 1.4 eV on Ti)", "starting_structure": "a calculated one from the Alexandria database"}, "values": {"neel_temperature_K": null, "mean_field_temperature_K": null, "curie_weiss_temperature_K": 48, "model_keeps_the_order": true, "magnon_bandwidth_meV": null, "mean_spins_with_what_they_induce_μB": {"Ti2": 2.0, "Ti1": 2.0}, "chief_couplings": [{"pair": "Ti2–Ti1", "distance_Å": 3.54, "neighbours": 2, "J_meV": 7.33}, {"pair": "Ti2–Ti2", "distance_Å": 7.08, "neighbours": 2, "J_meV": -2.39}]}, "ground_state": {"method": "r²SCAN+U+rVV10", "program": "dft", "energy_above_hull_meV_per_atom": 5, "magnetic_order": "antiferromagnetic", "kind_of_order_is_decided_in_this_method": false}, "notes_on_the_results": {"notes": ["They are fitted to E = −Σ J e·e over pairs of unit vectors, so a positive J favours parallel spins. There are 5 couplings, out to 8.0 Å, which take in those of longer bonds. Of the couplings, 3 are too small to tell from none, and taken as none. The fit misses the energies by 0.20 meV per spin, where those energies span 15 meV per spin. So large a misfit could hide weak couplings that matter, so the results are rough.", "All of one atom's couplings add up to: Ti2 +9.89, Ti1 +14.7 meV.", "In the model this order is stable against every small turn, so no spiral, canting or other order lies lower.", "In a classical Monte Carlo (UppASD) it is disordered even at a twenty-fifth of the 48 K of mean field, so no ordering temperature or magnons are given. Its couplings of over a twentieth of the strongest join the spins only into chains.", "The remaining notes are on the crystal's structure and ground state.", "The crystal's relaxation began in space group P6_3/mmc with 10 atoms in the primitive cell, and didn't keep that symmetry.", "The magnetic order is undecided, since the lowest states are too close to rank with confidence.", "The gap depends on the order: in r²SCAN+U+rVV10 and on the same k-points, another state, with a net moment of 2.0 μB per formula unit, has a gap that is 0.13 eV narrower."]}, "run_times": {"this_property": ["r²SCAN+U+rVV10 single point, 11 runs (spin-polarised): from 11 s (20 atoms, 18 k-points) to 94 s (40 atoms, 8 k-points) on 16 vCPUs, summing to 9.0 min.", "UppASD, classical Heisenberg Monte Carlo temperature scan with the model's ground state and spin waves (4 spins and 6 couplings per cell, supercells of some thousands of spins): 5 s on 16 vCPUs (Intel Xeon).", "Together these used 2.4 vCPU-hours."]}}